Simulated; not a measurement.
{"formula": "Rb3Tb2DyO6", "space_group": "C2/m", "property": "effective masses", "method": {"name": "r²SCAN without spin–orbit coupling or phonons, as the bare bands' conductivity masses, averaged over each edge's carriers at 300 K", "program": "Our DFT code and BoltzTraP2 26.3.1", "known_error": "We have no test with 4f electrons in the core, and in our tests against HSE06 with spin–orbit coupling, r²SCAN's mean masses were 8% off for the electrons of 12 semiconductors and 13% off for the holes of nine, which were mostly too light."}, "notes": ["A carrier's mass is the harmonic mean over directions.", "The distance to the next band is the least at one k-point, among the states within 0.1 eV of the edge.", "Real 4f levels, which are left out, can lie within the gap, and then take the place of a band edge.", "Coordinates of k are in the reciprocal axes of the conventional cell.", "The remaining notes are on the crystal's structure and ground state.", "Tb and Dy are calculated as trivalent, with their 4f electrons held in the core, so those moments and levels are left out. Their PAW files are pslibrary's, regenerated with an added f projector that was set by agreement with VASP.", "Tb's filled 4f level can really lie above the anions' bands, and narrow the gap greatly.", "The gap in r²SCAN is usually too narrow, unless a real 4f level lies inside it."], "structure": {"cell": {"a": 6.051, "b": 10.481, "c": 6.819, "beta": 107.21}, "sites": [["Rb", "2a", 0, 0, 0], ["Rb", "4g", 0, 0.3335, 0], ["Tb", "4h", 0, 0.1667, 0.5], ["Dy", "2d", 0, 0.5, 0.5], ["O", "4i", 0.2271, 0, 0.6764], ["O", "8j", 0.2247, 0.3341, 0.6764]], "relaxed_in": "r²SCAN", "starting_structure": "a calculated one from the Alexandria database"}, "values": {"electron_mass_mₑ": 0.59, "electron_masses_by_direction_mₑ": {"along a": 0.56, "along b": 0.56, "normal to the ab plane": 0.63}, "electron_density_of_states_mass_mₑ": 1.3, "effective_density_of_conduction_states_at_300_K_per_cm3": 3.8e+19, "conduction_bottom_at": "zone-boundary point k = (0, 1, 0)", "distance_to_the_next_conduction_band_eV": 0.9, "hole_mass_mₑ": 2.1, "hole_masses_by_direction_mₑ": {"along b": 1.8, "along a": 1.8, "normal to the ab plane": 3.5}, "hole_density_of_states_mass_mₑ": 6.7, "effective_density_of_valence_states_at_300_K_per_cm3": 4.4e+20, "valence_top_at": "Γ", "distance_to_the_next_valence_band_eV": 0.0}, "ground_state": {"method": "r²SCAN", "program": "our DFT code", "energy_above_hull_meV_per_atom": 0, "magnetic_order_without_4f_moments": "none"}, "notes_on_the_results": {"notes": ["Two bands meet at the valence top, to within 5 meV."]}, "run_times": {"this_property": ["Our DFT code, r²SCAN single point with band energies (12 atoms, 48 k-points, bands at 77 k-points): 18 s on 4 vCPUs (Intel Xeon).", "Our DFT code, r²SCAN single point with band energies, 4 runs (12 atoms, 48 k-points): from 5 s (bands at 262 k-points) to 17 s (bands at 320 k-points) on 16 vCPUs, summing to 48 s.", "BoltzTraP2, band interpolation and Boltzmann transport (12 atoms, 8 bands, 591 irreducible k-points): 8 s on 4 vCPUs (AMD EPYC).", "Together these used 15 vCPU-minutes."]}}